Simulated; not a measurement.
{"formula": "CaAl2Te4", "space_group": "P4/nbm", "property": "point defect", "of": {"defect": "La on Ca's site"}, "method": {"name": "HSE06 supercell at one k-point, with the atoms held where r²SCAN+rVV10 left them after a search in PBEsol, and corrected for its size", "program": "VASP 6.6.1, with our DFT code for the band gap and the permittivities, and pydefect 0.10.1 for the correction"}, "notes": ["Charges from +1 to −1 were calculated, in a supercell of 56 atoms whose images lie 13.2 Å apart. There, at one mean-value k-point, away from Γ, VASP relaxed eleven defect structures with PBEsol, and then, with r²SCAN+rVV10, the best at each charge that the defect held. A relaxation stops, often at its first step in the second functional, once it is predicted to gain under 4 meV more in the first or 8 meV in the second, and that gain is counted. One that runs out of steps may have up to 50 meV left. The size correction (after Kumagai and Oba) uses a static permittivity of 12.2 to 12.9 by axis.", "Only the nearest neighbours are listed, so longer bonds may be left out.", "A shallow level's depth isn't the hybrid's own, since the model takes its mass and permittivity from the study in r²SCAN.", "The remaining notes are on the crystal's structure and ground state.", "The gap in r²SCAN+rVV10 is typically 20 to 30% too narrow, by our tests.", "With spin–orbit coupling a gap in r²SCAN+rVV10 is usually too narrow, so it needn't be nearer the real one than the gap without."], "caution": "Some of these results are doubtful; see the notes after them.", "values": {"host_band_gap_eV": 1.98, "stable_charges": [1, 0], "further_charges_may_be_stable": true, "transition_levels": [{"charges": "+1/0", "above_valence_band_eV": 1.95, "below_conduction_band_eV": 0.03, "kind": "shallow donor"}]}, "structure": {"origin_choice": 2, "cell": {"a": 8.08, "c": 6.703}, "sites": [["Ca", "2a", 0.25, 0.25, 0], ["Al", "2c", 0.75, 0.25, 0], ["Al", "2d", 0.75, 0.25, 0.5], ["Te", "8m", 0.0725, 0.9275, 0.2474]], "relaxed_in": "r²SCAN+rVV10", "starting_structure": "a calculated one, made by putting other elements into a structure from the Materials Project or the Crystallography Open Database and relaxing it with the learned potential PET-OMat"}, "ground_state": {"method": "r²SCAN+rVV10", "program": "our DFT code", "energy_above_hull_meV_per_atom": 7, "magnetic_order": "none"}, "notes_on_the_results": {"notes": ["VASP then ran HSE06 on two of the defect's structures and on the perfect cell, with the atoms held. Those are the states that were stable in r²SCAN or might become so, with any other spin that lay lowest in PBEsol but that neither of the two could hold, and the hybrid hasn't tested any other charge. The valence-band top is the perfect cell's highest level, moved by r²SCAN's step from its k-point to the true top, and the gap of 2.0 eV is HSE06's by our DFT code. These values leave out spin–orbit coupling, which narrows the ground state's gap by 0.12 eV.", "As the Fermi level rises through the gap, the defect's charge goes from +1 to 0. (+1/0) is shallow: no deeper state of its electron was found, and a hydrogen-like model with a calculated band mass of 0.28 free-electron masses binds it by roughly 0.025 eV. No negative state was found to be stable in the gap.", "Counting from the valence-band top, the study from r²SCAN+rVV10's energies, in the same gap, has (+1/0) shallow, about 0.025 eV from the conduction-band bottom by a hydrogen-like model.", "At a charge of +1, it has 8 Te at 3.40 Å and 4 Al at 4.05 Å, where Ca had 8 Te at 3.41 Å and 4 Al at 4.04 Å.", "Where La has a partly filled d or f shell, its levels are less sure, since its structures and spins come from semilocal functionals, and a hybrid too can misplace such a shell. At a charge of −1 the extra electrons spread widely from each of the search's usual starting structures that settled in PBEsol, whose conduction band lies too low. So four distorted starting structures were relaxed again at a k-point where that band lies 0.14 eV higher. None gave a settled structure with those electrons localised in the gap. A DX centre isn't ruled out."], "on_the_method": {"known_error": "Twenty donors' levels were 0.13 eV from measured ones on average, but the eight deeper than 0.1 eV were 0.3 off and the worst 1.2."}}, "run_times": {"this_property": ["Our DFT code, r²SCAN single point, 2 runs (14 atoms): 10 s (24 k-points) and 15 s (96 k-points) on 4 vCPUs (AMD EPYC).", "Our DFT code, r²SCAN single point with band energies (14 atoms, 24 k-points, bands at 53 k-points): 12 s on 16 vCPUs (AMD EPYC).", "Our DFT code, r²SCAN single point with band energies (14 atoms, 24 k-points, bands at 28 k-points): 20 s on 4 vCPUs (AMD EPYC).", "Our DFT code, HSE06 single point with band energies (14 atoms, 36 k-points, bands at 1 k-point): 53 s on 16 vCPUs (AMD EPYC).", "Our DFT code, r²SCAN single point with band energies (14 atoms, 54 k-points, bands at 4 k-points): 14 s on 4 vCPUs (Intel Xeon).", "Our DFT code, r²SCAN DFPT Γ-point phonons, permittivity and Born charges with their ground state (14 atoms, 36 k-points, further k-points of its own for the field's response): 1.8 min on 16 vCPUs (Intel Xeon).", "pydefect, finite-size charge corrections, 14 runs: 2 to 4 s each on 4 vCPUs, summing to 39 s.", "Its runs, timed or not, include those on the perfect crystal, and the semilocal search for the defect's structures."]}}